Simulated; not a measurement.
{"formula": "YInWO6", "space_group": "P4_2nm", "property": "band gap under pressure", "method": {"name": "r²SCAN, from cells of slightly less and more volume with the shape and atoms relaxed, at 0 K", "program": "dft", "known_error": "In our tests of r²SCAN on nine mostly stiff crystals without moments, the gap's dE/d ln V was on average 1.0 eV from the measured one and its dE/dP 7 meV per GPa, though a soft crystal's error per GPa can be many times that."}, "notes": ["The slopes leave out spin–orbit coupling, which can change them.", "The remaining notes are on the crystal's structure and ground state.", "The gap in r²SCAN is typically 20 to 30% too narrow, by our tests."], "values": {"gap_slope_with_pressure_meV_per_GPa": 14.5, "gap_slope_with_log_volume_eV": -2.63, "least_direct_gap_slope_with_log_volume_eV": -2.63, "hydrostatic_bulk_modulus_GPa": 181}, "structure": {"cell": {"a": 4.895, "c": 9.72}, "sites": [["Y", "2a", 0, 0, 0], ["In", "2a", 0, 0, 0.3306], ["W", "2a", 0, 0, 0.6669], ["O", "4c", 0.1806, 0.1806, 0.514], ["O", "4c", 0.1905, 0.1905, 0.8077], ["O", "4c", 0.2213, 0.2213, 0.1706]], "relaxed_in": "r²SCAN", "starting_structure": "a calculated one from the Alexandria database"}, "ground_state": {"method": "r²SCAN", "program": "dft", "energy_above_hull_meV_per_atom": 68, "band_gap_eV": 2.84, "band_gap_with_spin_orbit_eV": 2.81, "magnetic_order": "none"}, "notes_on_the_results": {"notes": ["With 2% less and more volume (steps of 0.02 in ln V), and the shape and atoms relaxed, the pressure changes by +3.80 and −3.44 GPa, which is a bulk modulus of 181 GPa. Each 1% of volume changes a by 0.39% and c by 0.21%.", "The r²SCAN gap changes by +54 meV when squeezed and by −51 meV when stretched, so dE/d ln V is −2.63 eV and dE/dP is 14.5 meV per GPa.", "The gap stays direct, so the least direct gap has nearly the same slope."]}, "run_times": {"this_property": ["r²SCAN relaxation in a fixed cell, 5 runs (18 atoms, 192 k-points): from 10 s (2 steps) to 19 s (5 steps) on 16 vCPUs (AMD EPYC), summing to 77 s.", "r²SCAN single point with band energies, 3 runs (18 atoms, 75 k-points, bands at 22 k-points): 17 to 19 s each on 4 vCPUs (AMD EPYC), summing to 55 s.", "Together these used 24 vCPU-minutes."]}}